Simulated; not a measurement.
{"formula": "TlCaF5", "space_group": "C2/c", "property": "refractive index and optical absorption", "method": {"name": "r²SCAN by independent particles, moved to HSE06's gap, without excitons, local fields, phonons or spin–orbit coupling", "program": "dft", "known_error": "In our tests on 54 crystals with direct gaps over 1.2 eV, it missed the refractive index measured below the gap by 3% on average, while Abbe numbers were about a quarter too high, and absorption near the edge was often only half the measured."}, "notes": ["If p, d or f levels of Tl form a band edge, spin–orbit coupling mixes them, which can brighten a weak or forbidden transition, though not one that parity forbids.", "The onsets rest on HSE06's gap, which is too narrow in such halides, and leave out excitons, which lower a real edge and so take back part of that error. In our tests on five, that gap lay from 1.5 eV under the measured edge of absorption to 0.3 above it.", "The remaining notes are on the crystal's structure and ground state.", "The gap of a halide in r²SCAN is typically 25 to 35% too narrow, by our tests."], "values": {"refractive_index_at_long_wavelengths": 1.5, "electronic_permittivity": 2.24, "refractive_index_at_589_nm": 1.51, "refractive_index_at_589_nm_by_polarisation": {"along c": 1.5, "along b": 1.5, "perpendicular to the bc plane": 1.54}, "birefringence_at_long_wavelengths": 0.037, "birefringence_at_589_nm": 0.039, "abbe_number": 48, "onset_of_direct_absorption_at_1_per_μm_eV": 5.72, "onset_above_band_gap_eV": 0.4, "onset_of_direct_absorption_at_10_per_μm_eV": 6.07, "direct_absorption_at_589_nm_per_μm": 0, "efficiency_of_an_ideal_solar_cell_0.5_μm_thick_by_direct_absorption_percent": 0.0}, "structure": {"cell": {"a": 9.251, "b": 7.006, "c": 7.896, "beta": 112.83}, "sites": [["Tl", "4e", 0, 0.4588, 0.25], ["Ca", "4a", 0, 0, 0], ["F", "4e", 0, 0.1397, 0.25], ["F", "8f", 0.0169, 0.3188, 0.9567], ["F", "8f", 0.2429, 0.4515, 0.3538]], "relaxed_in": "r²SCAN", "starting_structure": "a calculated one from the Alexandria database"}, "ground_state": {"method": "r²SCAN", "program": "dft", "energy_above_hull_meV_per_atom": 63, "magnetic_order": "none"}, "notes_on_the_results": {"notes": ["Every transition is moved up by 1.28 eV, which makes the least direct gap 5.32 eV, as in HSE06. That is also its band gap.", "The transition across r²SCAN's least direct gap, at Γ, is weak: its Kane energy 2|p|²/m is 0.05 eV, as a mean over polarisations. The first transition at that point whose mean Kane energy is 1 eV or more lies 0.50 eV higher.", "Direct absorption that is under 1 per μm, but can still matter in a thick piece, begins at the least direct gap of 5.32 eV.", "The polarisations' onsets lie close together: their spread, from where one reaches 1 per μm to where all do, is 0.06 eV.", "Up to 12 eV, the mean ε₂, smoothed by 0.1 eV, has peaks of 1.6 at 6.6 eV and 2.1 at 8.7 eV.", "The remaining notes are on the crystal's structure and ground state.", "Another structure of this formula, one built by analogy in space group P2_1/c, lies 7 meV per atom below the crystal."]}, "run_times": {"this_property": ["HSE06 single point with band energies (14 atoms, 30 k-points, bands at 6 k-points): 22 s on 16 vCPUs (Intel Xeon).", "r²SCAN single point with independent-particle optics (14 atoms, 75 k-points, 116 bands, k·p interpolation between the k-points): 80 s on 4 vCPUs (Intel Xeon).", "r²SCAN single point with independent-particle optics (14 atoms, 75 k-points, 1 k-point for the optics, 37 empty bands): 28 s on 4 vCPUs (Intel Xeon).", "Together these used 13 vCPU-minutes."]}}